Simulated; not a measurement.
{"formula": "ScPd3Sn2", "space_group": "Cmmm", "property": "Bader charges", "method": {"name": "r²SCAN, with Bader's analysis of the density", "program": "our DFT code", "known_error": "In our tests on over 100 crystals, our DFT code's and VASP's mean charges of an element differed by 0.01 e in the median, and by about 0.3 e at most, in perchlorates, where our DFT code's match a calculation with all the electrons."}, "notes": ["Sites are numbered by element in the order of the structure's list, and are given only where an element's atoms differ by 0.05 e or more.", "A Bader charge is not an oxidation state: in a salt it's usually smaller, and in an alloy it also counts how the atoms share the space.", "Our own script averages the atoms' charges, and gives any maximum of the density on a bond between two like atoms of a non-metal or metalloid to those atoms.", "Electrons between the atoms, as in an electride, count as an atom's unless the density has a maximum there.", "The values leave out spin–orbit coupling."], "values": {"mean_charges_e": {"Sc": 1.64, "Pd": -0.77, "Sn": 0.33}, "charges_of_unlike_sites_e": {"Pd1": -0.7, "Pd2": -0.8, "Sn1": 0.36, "Sn2": 0.4, "Sn3": 0.28}, "mean_basin_volumes_Å3": {"Sc": 10.3, "Pd": 19.7, "Sn": 19.5}}, "structure": {"cell": {"a": 4.748, "b": 14.157, "c": 6.456}, "sites": [["Sc", "4i", 0, 0.1625, 0], ["Pd", "4k", 0, 0, 0.2396], ["Pd", "8n", 0, 0.3273, 0.2322], ["Sn", "2b", 0.5, 0, 0], ["Sn", "2c", 0.5, 0, 0.5], ["Sn", "4j", 0, 0.1682, 0.5]], "relaxed_in": "r²SCAN", "starting_structure": "a calculated one from the Alexandria database"}, "ground_state": {"method": "r²SCAN", "program": "our DFT code", "energy_above_hull_meV_per_atom": 124, "magnetic_order": "none"}, "run_times": {"this_property": ["Our DFT code, r²SCAN single point with Bader charges (12 atoms, 432 k-points): 18 s on 16 vCPUs (Intel Xeon)."]}}